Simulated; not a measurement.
{"series": "Al0.75Sc0.25N with 9 X on cation sites and 3 anion vacancies, in a cell of 48 formula units, stress-free", "what_changes": "the element X", "about": "These values are gathered from the members' own records, and the series may have further members that aren't given here. A pair of members is compared in the methods that have both. The methods disagree on it if two put it in opposite orders, each by more than any stated margin, and it's otherwise too close to tell if one is within that margin. Signs are counted likewise. A percentage is null where the mean size is within the margin. Agreement between methods doesn't show that they're right.", "quantities": [{"quantity": "the rock salt phase's energy over the wurtzite phase's, in meV per formula unit", "methods_and_checks": ["DFT, from structures that the learned potential PET-MAD proposed. Each semilocal functional has its own relaxations, and any other method is a single point on those of r²SCAN+rVV10. Rock salt's cations are always quasi-random. The nearest checks against measurements follow, for r²SCAN+rVV10. The dopant's share past which rock salt is lower than wurtzite, against where it first appears in films: 33% off on 4 values (mark 25%). This missed our marks. It's 49% against 35 to 40% in AlScN, 37% against 58% in ZnMgO, and 19% against 30% in AlCrN."], "members": [{"member": "Mg", "note": "The wurtzite phase isn't kept in PBEsol and LDA.", "r²SCAN+rVV10": -22.4, "r²SCAN": 15.8, "HSE06": -9.5}, {"member": "Ca", "note": "The wurtzite phase isn't kept in PBEsol and LDA. Its own record lists a doubt. In r²SCAN, the rock salt phase distorted past our own limit of 0.40 Å rms.", "r²SCAN+rVV10": 33.7, "HSE06": 50.1}, {"member": "Zn", "r²SCAN+rVV10": 83.2, "r²SCAN": 129.4, "PBEsol": 33.5, "LDA": 12.6, "HSE06": 106.8}, {"member": "Be", "r²SCAN+rVV10": 115.9, "r²SCAN": 150.7, "PBEsol": 48.7, "LDA": 31.3, "HSE06": 123.1}], "agreement": {"margin": 2.0, "all methods": {"on_each_member's_sign": {"agree": 3, "disagree": 1}, "on_each_pair's_order": {"agree": 6, "disagree": 0}}, "HSE06 against r²SCAN+rVV10": {"on_each_member's_sign": {"agree": 4, "disagree": 0}, "on_each_pair's_order": {"agree": 6, "disagree": 0}, "mean_difference": 15.0, "mean_absolute_difference_as_percent_of_the_mean_size": 23.6, "mean_absolute_difference_in_changes_between_members_as_percent_of_their_mean_size": 11.3}, "r²SCAN against r²SCAN+rVV10": {"on_each_member's_sign": {"agree": 2, "disagree": 1}, "on_each_pair's_order": {"agree": 3, "disagree": 0}, "mean_difference": 39.7, "mean_absolute_difference_as_percent_of_the_mean_size": 53.8, "mean_absolute_difference_in_changes_between_members_as_percent_of_their_mean_size": 8.2}, "PBEsol against r²SCAN+rVV10": {"on_each_member's_sign": {"agree": 2, "disagree": 0}, "on_each_pair's_order": {"agree": 1, "disagree": 0}, "mean_difference": -58.5, "mean_absolute_difference_as_percent_of_the_mean_size": 58.7, "mean_absolute_difference_in_changes_between_members_as_percent_of_their_mean_size": 53.5}, "LDA against r²SCAN+rVV10": {"on_each_member's_sign": {"agree": 2, "disagree": 0}, "on_each_pair's_order": {"agree": 1, "disagree": 0}, "mean_difference": -77.6, "mean_absolute_difference_as_percent_of_the_mean_size": 78.0, "mean_absolute_difference_in_changes_between_members_as_percent_of_their_mean_size": 42.8}}}, {"quantity": "the wurtzite phase's gap, in eV", "methods_and_checks": ["DFT, from structures that the learned potential PET-MAD proposed. Each semilocal functional has its own relaxations, and any other method is a single point on those of r²SCAN+rVV10. The gap counts a defect's level. The nearest checks against measurements follow. The HSE06 gap, against AlScN, AlBN, AlYN and ZnMgO films: 12% off on 13 values (mark 10%); the changes are 39% off; 7 of 8 go the right way. This missed our marks."], "members": [{"member": "Mg", "note": "The wurtzite phase isn't kept in PBEsol and LDA.", "r²SCAN+rVV10": 1.39, "r²SCAN": 1.55, "HSE06": 1.98}, {"member": "Ca", "note": "The wurtzite phase isn't kept in PBEsol and LDA.", "r²SCAN+rVV10": 1.53, "r²SCAN": 1.63, "HSE06": 2.22}, {"member": "Zn", "r²SCAN+rVV10": 1.44, "r²SCAN": 1.53, "PBEsol": 1.3, "LDA": 1.29, "HSE06": 2.22}, {"member": "Be", "r²SCAN+rVV10": 2.33, "r²SCAN": 2.43, "PBEsol": 2.0, "LDA": 1.98, "HSE06": 3.13}], "agreement": {"margin": 0.03, "all methods": {"on_each_member's_sign": {"agree": 4, "disagree": 0}, "on_each_pair's_order": {"agree": 4, "disagree": 0, "too_close_to_tell": 2}}, "r²SCAN against r²SCAN+rVV10": {"on_each_member's_sign": {"agree": 4, "disagree": 0}, "on_each_pair's_order": {"agree": 5, "disagree": 0, "too_close_to_tell": 1}, "mean_difference": 0.113, "mean_absolute_difference_as_percent_of_the_mean_size": 6.7, "mean_absolute_difference_in_changes_between_members_as_percent_of_their_mean_size": 7.2}, "HSE06 against r²SCAN+rVV10": {"on_each_member's_sign": {"agree": 4, "disagree": 0}, "on_each_pair's_order": {"agree": 5, "disagree": 0, "too_close_to_tell": 1}, "mean_difference": 0.715, "mean_absolute_difference_as_percent_of_the_mean_size": 42.8, "mean_absolute_difference_in_changes_between_members_as_percent_of_their_mean_size": 24.7}, "PBEsol against r²SCAN+rVV10": {"on_each_member's_sign": {"agree": 2, "disagree": 0}, "on_each_pair's_order": {"agree": 1, "disagree": 0}, "mean_difference": -0.235, "mean_absolute_difference_as_percent_of_the_mean_size": 12.5, "mean_absolute_difference_in_changes_between_members_as_percent_of_their_mean_size": 21.3}, "LDA against r²SCAN+rVV10": {"on_each_member's_sign": {"agree": 2, "disagree": 0}, "on_each_pair's_order": {"agree": 1, "disagree": 0}, "mean_difference": -0.25, "mean_absolute_difference_as_percent_of_the_mean_size": 13.3, "mean_absolute_difference_in_changes_between_members_as_percent_of_their_mean_size": 22.5}}}, {"quantity": "the barrier to uniform reversal by the layered hexagonal structure, in meV per formula unit", "methods_and_checks": ["DFT, from structures that the learned potential PET-MAD proposed. Each semilocal functional has its own relaxations, and any other method is a single point on those of r²SCAN+rVV10. A barrier is its top over the starting state, so it leaves out the larger climb from any lower structure on the way. Barriers have no measured values. The nearest checks against measurements follow, for r²SCAN+rVV10. The steepest slope of a uniform reversal's energy against its polarisation, in stress-free cells, against alloy films' coercive fields: 4.0 times as large on 9 values (mark 50%). This missed our marks. In clamped AlScN it's 6 times. Films switch by nuclei and moving walls. That slope's relative changes, against those of coercive fields: the changes are 39% off; 12 of 14 go the right way. This met our marks."], "members": [{"member": "Mg", "note": "No value, as the reversed state had 1 of its 24 columns turn back."}, {"member": "Ca", "note": "No value, as the reversed state had 9 of its 24 columns turn back."}, {"member": "Zn", "r²SCAN+rVV10": 62.2, "r²SCAN": 72.5, "PBEsol": 45.7, "LDA": 40.3, "HSE06": 67.9}, {"member": "Be", "r²SCAN+rVV10": 90.9, "r²SCAN": 100.9, "PBEsol": 62.1, "LDA": 56.2, "HSE06": 95.5}], "agreement": {"margin": 2.0, "all methods": {"on_each_member's_sign": {"agree": 2, "disagree": 0}, "on_each_pair's_order": {"agree": 1, "disagree": 0}}, "r²SCAN against r²SCAN+rVV10": {"on_each_member's_sign": {"agree": 2, "disagree": 0}, "on_each_pair's_order": {"agree": 1, "disagree": 0}, "mean_difference": 10.1, "mean_absolute_difference_as_percent_of_the_mean_size": 13.3, "mean_absolute_difference_in_changes_between_members_as_percent_of_their_mean_size": 1.0}, "PBEsol against r²SCAN+rVV10": {"on_each_member's_sign": {"agree": 2, "disagree": 0}, "on_each_pair's_order": {"agree": 1, "disagree": 0}, "mean_difference": -22.7, "mean_absolute_difference_as_percent_of_the_mean_size": 29.6, "mean_absolute_difference_in_changes_between_members_as_percent_of_their_mean_size": 42.9}, "LDA against r²SCAN+rVV10": {"on_each_member's_sign": {"agree": 2, "disagree": 0}, "on_each_pair's_order": {"agree": 1, "disagree": 0}, "mean_difference": -28.3, "mean_absolute_difference_as_percent_of_the_mean_size": 37.0, "mean_absolute_difference_in_changes_between_members_as_percent_of_their_mean_size": 44.6}, "HSE06 against r²SCAN+rVV10": {"on_each_member's_sign": {"agree": 2, "disagree": 0}, "on_each_pair's_order": {"agree": 1, "disagree": 0}, "mean_difference": 5.15, "mean_absolute_difference_as_percent_of_the_mean_size": 6.7, "mean_absolute_difference_in_changes_between_members_as_percent_of_their_mean_size": 3.8}}}, {"quantity": "the barrier on the lowest free path found, in meV per formula unit", "methods_and_checks": ["DFT, from structures that the learned potential PET-MAD proposed. Each semilocal functional has its own relaxations, and any other method is a single point on those of r²SCAN+rVV10. A barrier is its top over the starting state, so it leaves out the larger climb from any lower structure on the way. On a free path the rows of atoms needn't reverse in step, so its barrier depends on the cell's size. The main method is r²SCAN+rVV10. The other methods have only the saddle that is highest in the main one. Barriers have no measured values. The nearest checks against measurements follow, for r²SCAN+rVV10. The steepest slope of a uniform reversal's energy against its polarisation, in stress-free cells, against alloy films' coercive fields: 4.0 times as large on 9 values (mark 50%). This missed our marks. In clamped AlScN it's 6 times. Films switch by nuclei and moving walls. That slope's relative changes, against those of coercive fields: the changes are 39% off; 12 of 14 go the right way. This met our marks."], "members": [{"member": "Mg", "note": "No value, for a reason that its own record gives."}, {"member": "Ca", "note": "No value, for a reason that its own record gives."}, {"member": "Zn", "r²SCAN+rVV10": 45.6, "r²SCAN": 45.6, "PBEsol": 42.1, "LDA": 42.5, "HSE06": 46.0}, {"member": "Be", "r²SCAN+rVV10": 36.9, "r²SCAN": 35.6, "PBEsol": 36.0, "LDA": 32.1, "HSE06": 37.7}], "agreement": {"margin": 2.0, "all methods": {"on_each_member's_sign": {"agree": 2, "disagree": 0}, "on_each_pair's_order": {"agree": 1, "disagree": 0}}, "r²SCAN against r²SCAN+rVV10": {"on_each_member's_sign": {"agree": 2, "disagree": 0}, "on_each_pair's_order": {"agree": 1, "disagree": 0}, "mean_difference": -0.65, "mean_absolute_difference_as_percent_of_the_mean_size": 1.6, "mean_absolute_difference_in_changes_between_members_as_percent_of_their_mean_size": 14.9}, "PBEsol against r²SCAN+rVV10": {"on_each_member's_sign": {"agree": 2, "disagree": 0}, "on_each_pair's_order": {"agree": 1, "disagree": 0}, "mean_difference": -2.2, "mean_absolute_difference_as_percent_of_the_mean_size": 5.3, "mean_absolute_difference_in_changes_between_members_as_percent_of_their_mean_size": 29.9}, "LDA against r²SCAN+rVV10": {"on_each_member's_sign": {"agree": 2, "disagree": 0}, "on_each_pair's_order": {"agree": 1, "disagree": 0}, "mean_difference": -3.95, "mean_absolute_difference_as_percent_of_the_mean_size": 9.6, "mean_absolute_difference_in_changes_between_members_as_percent_of_their_mean_size": 19.5}, "HSE06 against r²SCAN+rVV10": {"on_each_member's_sign": {"agree": 2, "disagree": 0}, "on_each_pair's_order": {"agree": 1, "disagree": 0}, "mean_difference": 0.6, "mean_absolute_difference_as_percent_of_the_mean_size": 1.5, "mean_absolute_difference_in_changes_between_members_as_percent_of_their_mean_size": 4.6}}}, {"quantity": "the polarisation that reverses by the layered hexagonal structure, in μC/cm²", "methods_and_checks": ["DFT, from structures that the learned potential PET-MAD proposed. Each semilocal functional has its own relaxations, and any other method is a single point on those of r²SCAN+rVV10. The nearest checks against measurements follow, for r²SCAN+rVV10. The polarisation, against the remanent one of AlScN, AlBN, AlYN, AlGdN, GaScN and ZnMgO films: 7% off on 15 values (mark 10%); the changes are 37% off; 6 of 6 go the right way. This met our marks."], "members": [{"member": "Mg", "note": "No value, as the reversed state had 1 of its 24 columns turn back."}, {"member": "Ca", "note": "No value, as the reversed state had 9 of its 24 columns turn back."}, {"member": "Zn", "r²SCAN+rVV10": 98.9, "r²SCAN": 99.4, "PBEsol": 98.2, "LDA": 98.8}, {"member": "Be", "r²SCAN+rVV10": 91.0, "r²SCAN": 91.9, "PBEsol": 88.6, "LDA": 88.3}], "agreement": {"margin": 0.3, "all methods": {"on_each_member's_sign": {"agree": 2, "disagree": 0}, "on_each_pair's_order": {"agree": 1, "disagree": 0}}, "r²SCAN against r²SCAN+rVV10": {"on_each_member's_sign": {"agree": 2, "disagree": 0}, "on_each_pair's_order": {"agree": 1, "disagree": 0}, "mean_difference": 0.7, "mean_absolute_difference_as_percent_of_the_mean_size": 0.7, "mean_absolute_difference_in_changes_between_members_as_percent_of_their_mean_size": 5.1}, "PBEsol against r²SCAN+rVV10": {"on_each_member's_sign": {"agree": 2, "disagree": 0}, "on_each_pair's_order": {"agree": 1, "disagree": 0}, "mean_difference": -1.55, "mean_absolute_difference_as_percent_of_the_mean_size": 1.6, "mean_absolute_difference_in_changes_between_members_as_percent_of_their_mean_size": 21.5}, "LDA against r²SCAN+rVV10": {"on_each_member's_sign": {"agree": 2, "disagree": 0}, "on_each_pair's_order": {"agree": 1, "disagree": 0}, "mean_difference": -1.4, "mean_absolute_difference_as_percent_of_the_mean_size": 1.5, "mean_absolute_difference_in_changes_between_members_as_percent_of_their_mean_size": 32.9}}}]}